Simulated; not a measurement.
{"formula": "Na2PmPuTe4", "space_group": "P2/m", "property": "magnetic ground state among collinear orders", "method": {"name": "r²SCAN+rVV10", "program": "our DFT code", "known_error": "On compounds of Ce, Yb and the actinides in our tests, it told rightly whether a magnet has a net moment or is an antiferromagnet in 29 of 41, and gave moments to 30 of 43 that have no magnetic order."}, "notes": ["The moments are spins alone, and a site's is that within a sphere whose radius is about 0.4 of its atom's shortest bond.", "The values with spin–orbit coupling rest on a further run, with no atom moved and the spins started along c. All the others leave it out. That run, and the one without it on the same k-points, are VASP's in r²SCAN, since our DFT code can't add it with our PAW files that hold 4f electrons in the core. VASP's hold them there too. A small change in an actinide's spin doesn't show that the coupling matters little.", "Pm is calculated as trivalent, with its 4f electrons held in the core, so their moment and levels are left out. Its PAW file is pslibrary's, regenerated with an added f projector that was set by agreement with VASP.", "A partly filled 5f shell has several states in r²SCAN, and a calculation can end in one that is up to 0.1 eV per atom above the lowest, with another gap and another ranking of the magnetic orders.", "The moments on plutonium are the spins alone, without the orbital moment, which opposes the spin and is usually as large or larger. The real moments on plutonium, and their order, may be quite different, or they may vanish. With five 5f electrons plutonium's real moment is about 1 μB at most, and with six it is zero, so a larger spin here doesn't mean a larger real moment.", "With moments on an open 5f shell, the gap in r²SCAN+rVV10 was typically one to two thirds of HSE06's in our tests, both without spin–orbit coupling, which may narrow them.", "With spin–orbit coupling a gap in r²SCAN+rVV10 is usually too narrow, so it needn't be nearer the real one than the gap without.", "The ground state's values with spin–orbit coupling are our DFT code's without it, plus the changes that VASP finds in r²SCAN, since our DFT code can't add it with our PAW files that hold 4f electrons in the core."], "caution": "Some of these results are doubtful; see the notes after them.", "structure": {"cell": {"a": 7.771, "b": 4.522, "c": 7.837, "beta": 109.53}, "sites": [["Na", "1a", 0, 0, 0], ["Na", "1e", 0.5, 0.5, 0], ["Pm", "1f", 0, 0.5, 0.5], ["Pu", "1g", 0.5, 0, 0.5], ["Te", "2m", 0.2479, 0, 0.7411], ["Te", "2n", 0.2539, 0.5, 0.2601]], "relaxed_in": "r²SCAN+rVV10", "starting_structure": "a calculated one from the Alexandria database"}, "values": {"magnetic_order_without_4f_moments": "antiferromagnetic", "kind_of_order_is_decided_in_this_method": true, "net_moment_without_4f_moments_μB_per_formula_unit": 0.0, "site_moments_without_4f_moments_μB": {"Pu": [4.96, -4.96]}, "with_spin_orbit": {"sizes_of_spin_moments_without_4f_moments_μB": {"Pu": 4.79}}, "without_it_on_the_same_k_points": {"sizes_of_spin_moments_without_4f_moments_μB": {"Pu": 4.94}}, "list_of_orders": [{"order": "spins opposed in all of the Pu–Pu pairs at 4.52 Å, half at 7.77 Å and none at 7.84 Å", "energy_meV_per_magnetic_atom": -4.0}, {"order": "the ground state's order (spins opposed in all of the Pu–Pu pairs at 4.52 Å, all at 7.77 Å and none at 7.84 Å)", "energy_meV_per_magnetic_atom": -3.8}, {"order": "spins opposed in all of the Pu–Pu pairs at 4.52 Å, none at 7.77 Å and all at 7.84 Å", "energy_meV_per_magnetic_atom": -3.7}, {"order": "spins opposed in all of the Pu–Pu pairs at 4.52 Å, none at 7.77 Å and half at 7.84 Å", "energy_meV_per_magnetic_atom": -3.6}, {"order": "parallel spins", "energy_meV_per_magnetic_atom": 0}]}, "ground_state": {"method": "r²SCAN+rVV10", "program": "our DFT code", "energy_above_hull_meV_per_atom": 0}, "notes_on_the_results": {"notes": ["By their coarse meshes of k-points, the list's energies can be several meV off.", "Spins are opposed in all of the Pu–Pu pairs at 4.52 Å. The spins form alternating (110) layers, 3.8 Å apart.", "This is the lowest state found from 11 collinear starts. The list's distances and energies, per Pu, are from rougher runs with fewer k-points, on the structure relaxed from parallel spins. With the full k-points, and relaxed only where that promised a gain, this state lies 3.2 meV per Pu below parallel spins. Relaxing this order promised next to no gain, so its structure is the one to which the parallel start relaxed. The order that is lowest in the list ends 0.3 meV per Pu above this one. The list leaves out further states, from −3.4 up.", "The ground state's band edges weren't searched for again with spin–orbit coupling, so its gap with that may be too wide."]}}